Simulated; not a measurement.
{"formula": "Nb4AuC3", "space_group": "P6_3/mmc", "property": "orbital make-up of the electronic states", "method": {"name": "r²SCAN, with Löwdin's projections of the states", "program": "our DFT code", "known_error": "In our tests on 61 crystals, our DFT code and VASP agreed within 0.05 eV on a centre and 1 point on a share nine times in ten, but another choice of orbitals often changes a share by 10 to 60% of itself, and typically moves a centre by 0.1 eV, or by 0.3 for an early metal's d and 0.7 for a metal's p."}, "notes": ["Our DFT code projects the states on free atoms' orbitals, made orthogonal by Löwdin's method, and our own script averages over energy, so counts and shares are approximate.", "A shell's centre is the mean energy of the middle 80% of its filled states, over all its element's atoms, and its marks are the means around their 10% and 90% points. Its count includes its share of the bonds, so a formally empty shell has one too.", "Energies are from the Fermi level, and states are counted down to −12 eV, or −17 for Nb 4d and C 2p. A shell may have gaps between its marks, so its centre is a mean and needn't be a level. Weight in a distant band can pull a mark far out, and the centre too.", "Densities of states are of both spins, and are converged to about 5%, except beside narrow peaks and in dips. Those at the Fermi level are averaged over about 0.1 eV, so beside a steep edge they take in its tail.", "The rest of the states lies in shells that aren't named, such as most elements' outer s, or in no orbital, as between the atoms. Most metals' empty p shells aren't projected on, so their neighbours' counts and shares take in part of that weight.", "These states are calculated without spin–orbit coupling, which would split Au 5d."], "structure": {"cell": {"a": 3.153, "c": 24.393}, "sites": [["Nb", "4e", 0, 0, 0.1557], ["Nb", "4f", "1/3", "2/3", 0.0546], ["Au", "2c", "1/3", "2/3", 0.25], ["C", "2a", 0, 0, 0], ["C", "4f", "1/3", "2/3", 0.6081]], "relaxed_in": "r²SCAN", "starting_structure": "a calculated one from the Open Quantum Materials Database"}, "values": {"filled_shells": {"Nb 4d": {"electrons_per_atom": 4.0, "centre_eV": -3.77, "lower_mark_eV": null, "upper_mark_eV": -0.7}, "Au 5d": {"electrons_per_atom": 9.6, "centre_eV": -4.72, "lower_mark_eV": -5.8, "upper_mark_eV": -3.0}, "C 2p": {"electrons_per_atom": 3.2, "centre_eV": -4.55, "lower_mark_eV": -6.2, "upper_mark_eV": -2.3}}, "states_at_the_fermi_level_per_eV_per_atom": 0.48, "mean_states_per_eV_per_atom_in_ranges_from_the_fermi_level": {"−1.5 to 0 eV": 0.46, "−0.3 to 0 eV": 0.37, "0 to 0.3 eV": 0.53, "0 to 1.5 eV": 0.45}, "shares_at_the_fermi_level_percent": {"Nb 4d": 77, "C 2p": 8, "Au 5d": 6, "the rest": 9}, "states_at_the_fermi_level_per_eV_per_atom_of_its_element": {"Nb 4d": 0.74, "Au 5d": 0.24, "C 2p": 0.1}}, "ground_state": {"method": "r²SCAN", "program": "our DFT code", "energy_above_hull_meV_per_atom": 35, "magnetic_order": "none"}, "notes_on_the_results": {"notes": ["Part of Nb 4d lies far down, among the s bands, which pull its lower mark down to −8.9 eV, so that isn't given as a value.", "Within 1.5 eV of the Fermi level the density of states, per eV and atom and averaged over about 0.1 eV, is highest (0.67) at +1.35 eV. Within 1.5 eV of the Fermi level it is lowest (0.25) at +0.60 eV."]}, "run_times": {"this_property": ["Our DFT code, r²SCAN single point with density of states (16 atoms, 507 k-points, 1,728-point k-mesh for the density of states): 30 s on 16 vCPUs (Intel Xeon)."]}}